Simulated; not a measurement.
{"formula": "NiTa2O6", "space_group": "P4_2/mnm", "property": "lattice thermal conductivity", "of": {"temperature_K": 600}, "method": {"name": "the phonons' Boltzmann equation with three-phonon, four-phonon and isotope scattering but none by spins, and wave-like tunnelling between branches, on forces from r²SCAN+U", "program": "The DFT code, phono3py 4.13 and FourPhonon 1.3, with our own scripts for the force constants"}, "notes": ["The conductivity is a mean over directions, for the perfect lattice as it is at 0 K, whether or not that survives to this temperature.", "The force constants were fitted to the forces in 34 randomly displaced supercells, with Born charges found by perturbation theory with PBEsol+U, on the crystal as relaxed in that.", "The strongest bonds set the cubic forces' share, which says little of a loosely held atom.", "The carriers' medians are weighted by the heat that each mode carries, and that of the free path needn't be the product of the other two. These medians follow whichever modes still carry the heat, so more scattering can raise them.", "Branches are counted from the lowest at each wavevector.", "The phonons' mesh has 405 wavevectors, and a listed mode's share of the heat is that of all its equivalent wavevectors together. The modes nearest Γ also stand for the longer waves that the mesh misses, so their shares, and those of the lowest frequencies, depend on the mesh. The four-phonon rates are sampled at random, so the lifetime and share of a mode that is scattered mostly that way can be far off.", "Tunnelling between branches is in the conductivity, and is left out of the shares of the heat and of the medians. Tunnelling isn't calculated again for any figure in grains, with one isotope or without four-phonon scattering.", "The grains' walls are taken to scatter every phonon.", "The heat capacity and the diffusivity too are the vibrations' alone.", "Wavevectors q are in the reciprocal axes of the conventional cell.", "The values leave out spin–orbit coupling.", "The remaining notes are on the crystal's structure and ground state.", "In our tests on oxides of divalent Mn or Ni, the gap in r²SCAN with a U was mostly too narrow, by up to 1.8 eV.", "r²SCAN+U can choose the wrong magnetic order, or give one to a crystal that really has none."], "caution": "Some of these results are doubtful; see the notes after them.", "structure": {"cell": {"a": 4.73, "c": 9.114}, "sites": [["Ni", "2a", 0, 0, 0], ["Ta", "4e", 0, 0, 0.3314], ["O", "4f", 0.31, 0.31, 0], ["O", "8j", 0.2971, 0.2971, 0.3255]], "relaxed_in": "r²SCAN+U (U = 2.4 eV on Ni)", "starting_structure": "a measured one from the Crystallography Open Database"}, "values": {"conductivity_W_per_m_K": 3.2, "conductivity_by_axis_W_per_m_K": {"a": 3.2, "b": 3.2, "c": 3.1}, "isotopically_pure_conductivity_W_per_m_K": 3.2, "conductivity_in_100_nm_grains_W_per_m_K": 2.8, "lattice_thermal_diffusivity_mm2_per_s": 0.94, "isochoric_heat_capacity_MJ_per_m3_K": 3.37, "heat_carriers": {"median_free_path_nm": 5.6, "median_speed_km_per_s": 2.8, "median_lifetime_ps": 2.0, "percent_of_heat_capacity_that_carries_half_the_heat": 1.8}, "frequency_below_which_heat_is_carried_cm-1": {"50%": 79, "90%": 306}, "percent_of_heat_by_frequency_cm-1": {"0 to 50": 20, "50 to 100": 41, "100 to 150": 12, "150 to 200": 6, "200 to 250": 6, "250 to 300": 5, "300 to 350": 2, "350 to 400": 2, "400 to 450": 1, "over 450": 5}, "percent_of_heat_by_branch": {"1": 9, "2": 4, "3": 16, "4": 10, "5": 27, "6": 3, "7 to 54": 31}, "modes_that_carry_the_most_heat": [{"branch": 5, "at": "q = (1/9, 0, 0)", "equivalent_wavevectors": 4, "frequency_cm-1": 44, "speed_km_per_s": 5.5, "lifetime_ps": 16, "percent_of_heat": 7.6}, {"branch": 5, "at": "q = (1/9, 0, 1/5)", "equivalent_wavevectors": 8, "frequency_cm-1": 67, "speed_km_per_s": 6.0, "lifetime_ps": 7.2, "percent_of_heat": 6.9}, {"branch": 5, "at": "q = (0, 0, 1/5)", "equivalent_wavevectors": 2, "frequency_cm-1": 51, "speed_km_per_s": 6.8, "lifetime_ps": 14, "percent_of_heat": 4.8}, {"branch": 1, "at": "q = (1/9, 0, 0)", "equivalent_wavevectors": 4, "frequency_cm-1": 25, "speed_km_per_s": 3.1, "lifetime_ps": 21, "percent_of_heat": 3.3}, {"branch": 3, "at": "q = (2/9, 1/9, 0)", "equivalent_wavevectors": 8, "frequency_cm-1": 53, "speed_km_per_s": 4.8, "lifetime_ps": 6.7, "percent_of_heat": 3.1}, {"branch": 1, "at": "q = (1/9, 1/9, 0)", "equivalent_wavevectors": 4, "frequency_cm-1": 26, "speed_km_per_s": 2.2, "lifetime_ps": 31, "percent_of_heat": 2.1}, {"branch": 3, "at": "q = (1/3, 2/9, 0)", "equivalent_wavevectors": 8, "frequency_cm-1": 67, "speed_km_per_s": 3.7, "lifetime_ps": 4.7, "percent_of_heat": 1.2}, {"branch": 3, "at": "q = (1/3, 2/9, 1/5)", "equivalent_wavevectors": 16, "frequency_cm-1": 69, "speed_km_per_s": 3.1, "lifetime_ps": 3.2, "percent_of_heat": 1.2}], "heat_capacity_weighted_anharmonic_linewidth_percent_of_frequency": 7.4, "cubic_forces_at_classical_thermal_displacements_percent_of_harmonic": 20, "four_phonon_percent_of_heat_carrying_phonons_scattering": 21, "tunnelling_percent_of_conductivity": 26}, "ground_state": {"method": "r²SCAN+U", "program": "dft", "energy_above_hull_meV_per_atom": 0, "magnetic_order": "antiferromagnetic"}, "notes_on_the_results": {"notes": ["The forces are those of its antiferromagnetic order at 0 K. Its spins then have less symmetry than the crystal, so the fit averages the force constants over their domains, and misses the harmonic forces by 0.7%. Heat that the spins carry is left out, and so is their scattering of phonons. In our test at 300 K, MnF₂, MnO and MnTe, and NiO and Fe₂O₃ with a U, came out at 0.7 to 1.4 times their measured conductivities, but Cr₂O₃ at 3.4 times.", "The conductivity would be 34% higher without four-phonon scattering, and 1% higher in the relaxation-time approximation.", "Our own correction for the longest sound waves, which phono3py's mesh samples poorly, gives 9% of the conductivity.", "At 600 K its phonons are strongly damped. Heat then also shifts their frequencies, which is left out, and can change the value by a third or more.", "A separate calculation of its harmonic spectrum, by frozen waves, found no imaginary mode at its own wavevectors."], "on_the_method": {"known_error": "In our test of r²SCAN near 300 K on 7 crystals with such strongly damped phonons, it was typically a factor of 1.4 from the measured value, and mostly too low. None of those was a metal or a magnet, or held hydrogen."}}, "run_times": {"this_property": ["Drawing of randomly displaced supercells: 2 s on 4 vCPUs (AMD EPYC).", "r²SCAN+U single point, 38 runs (spin-polarised): from 1.8 min (108 atoms, 4 k-points) to 9.4 min (180 atoms, 4 k-points) on 16 vCPUs, summing to 2.9 h.", "PBEsol+U single point (36 atoms, 24 k-points, spin-polarised): 49 s on 4 vCPUs (AMD EPYC).", "PBEsol+U single point (36 atoms, 90 k-points, spin-polarised): 35 s on 16 vCPUs (AMD EPYC).", "PBEsol+U relaxation (36 atoms, 24 k-points, spin-polarised, 6 steps): 95 s on 16 vCPUs (Intel Xeon).", "PBEsol+U single point with band energies, 2 runs (36 atoms, 90 k-points, spin-polarised): 51 s (bands at 15 k-points) and 3.4 min (bands at 55 k-points) on 16 vCPUs (AMD EPYC).", "PBEsol+U DFPT permittivity and Born charges with their ground state (36 atoms, 24 k-points, 96-point k-mesh for the field's response in a reduced basis, spin-polarised): 6.9 min on 16 vCPUs (AMD EPYC).", "phono3py and FourPhonon, phonon Boltzmann transport with three-phonon scattering and randomly sampled four-phonon processes, after a fit of force constants to given forces (18 atoms, 405 three-phonon q-points): 2.7 min on 16 vCPUs (AMD EPYC).", "Together these used 51 vCPU-hours."]}}